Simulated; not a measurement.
{"formula": "SrTeO4", "space_group": "Pbcn", "property": "point defect", "of": {"defect": "Li on Sr's site"}, "method": {"name": "r²SCAN supercell at one k-point, searched from several starting structures in PBEsol, corrected for its size, and set against HSE06's band edges", "program": "VASP 6.6.1, with our DFT code for the band edges and the permittivity, and pydefect 0.10.1 for the correction", "known_error": "Twenty-four acceptors' levels were 0.26 eV from measured ones on average, and mostly too deep, and localised holes were up to 0.8 eV too deep; formation energies were 0.5 eV off for Schottky and Frenkel pairs, nearly all in halides, and a like calculation of neutral oxygen vacancies was 0.8 eV off."}, "notes": ["Charges from +3 to −1 were calculated, in a supercell of 96 atoms whose images lie 11.2 Å apart. There, at one mean-value k-point, away from Γ, VASP relaxed 16 defect structures with PBEsol, and then, with r²SCAN, the best at each charge that the defect held. A relaxation stops, often at its first step in the second functional, once it is predicted to gain under 4 meV more in the first or 8 meV in the second, and that gain is counted. One that runs out of steps may have up to 50 meV left. The size correction (after Kumagai and Oba) uses a static permittivity of 7.2 to 12.7 by axis.", "The remaining notes are on the crystal's structure and ground state.", "The gap in r²SCAN is typically 20 to 30% too narrow, by our tests."], "caution": "Some of these results are doubtful; see the notes after them.", "values": {"host_band_gap_eV": 4.32, "stable_charges": null, "transition_levels": [{"charges": "+2/+1", "above_valence_band_eV": null, "below_conduction_band_eV": null}, {"charges": "+1/0", "above_valence_band_eV": null, "below_conduction_band_eV": null}, {"charges": "0/-1", "above_valence_band_eV": 1.84, "below_conduction_band_eV": 2.48, "kind": "hole localised at the defect"}], "formation_energy_with_fermi_level_at_valence_band_top_eV": {"+2": 2.16, "+1": null, "0": 2.38, "-1": 4.21}, "formation_energy_with_fermi_level_in_mid_gap_eV": 2.05, "growth_for_these_energies": {"favours_the_defect": "most", "chemical_potentials_from_elements_at_0_K_eV": {"Li": -3.12, "Sr": -6.25}, "in_equilibrium_with": ["O₂ gas at 1000 K and 1 bar", "solid Li₂TeO₄ from the Materials Project", "solid SrTe₃O₈ from the Materials Project"]}, "unpaired_electrons": {"+2": 1, "+1": 0, "0": 1, "-1": 0}, "capture_of_a_carrier": {"charge_before": 0, "captures": "electron", "zero_phonon_line_eV": 2.48, "relaxation_energy_eV": 1.45, "mean_phonon_energy_meV": 55, "huang_rhys_factor": 26.1, "classical_barrier_to_nonradiative_capture_eV": 0.19, "emission_peak_if_radiative_eV": 1.04, "emission_width_at_300_K_eV": 0.75}}, "structure": {"cell": {"a": 5.6, "b": 13.15, "c": 5.03}, "sites": [["Sr", "4c", 0, 0.1664, 0.25], ["Te", "4c", 0, 0.4302, 0.25], ["O", "8d", 0.1874, 0.4577, 0.5724], ["O", "8d", 0.2143, 0.3333, 0.1314]], "relaxed_in": "r²SCAN", "starting_structure": "a measured one from the Crystallography Open Database"}, "ground_state": {"method": "r²SCAN", "program": "our DFT code", "energy_above_hull_meV_per_atom": 0, "magnetic_order": "none"}, "notes_on_the_results": {"notes": ["Aligned by the mean electrostatic potential, HSE06's valence-band top lies 0.85 eV below r²SCAN's, and its conduction-band bottom 0.35 eV above r²SCAN's, whose gap is 3.12 eV with the supercell's settings. These values leave out spin–orbit coupling, which hardly changes the ground state's gap. Unless it is said below, a deep level stays put while those edges move, so its depth changes by that edge's shift.", "The charges' crossing (+2/−1) lies 0.68 eV above the valence-band top. At the level (0/−1) the hole is localised on a pair of O that were 2.70 Å apart. Its energy is taken from the orbital that it empties, in the distorted cell with that orbital filled, since r²SCAN would spread it out, and moves with the valence-band top from r²SCAN to HSE06.", "At a charge of −1, it has 3 O at 2.05 to 2.38 Å, where Sr had 6 O at 2.50 to 2.57 Å (of which 3 O are now 2.83 to 3.01 Å away), and lies 0.7 Å off the site. At a charge of +2, with one unpaired electron and 89% of the atoms' spin on two O, it has 4 O at 1.90 to 2.46 Å, where Sr had 6 O at 2.50 to 2.57 Å (of which 2 O are now 2.94 to 2.97 Å away), and lies 0.7 Å off the site, and one O atom has moved 1.2 Å off its site, and two O have formed a bond of 1.54 Å. At a charge of 0 the defect has the localised hole. It is shared by two O, which close from 2.70 to 2.37 Å and hold 64% and 31% of its orbital. Farther out, one Li at 2.98 Å moves most, by 0.62 Å.", "At a charge of 0 the defect can capture an electron from the conduction-band bottom, which frees 2.48 eV. The atoms then move, by 4.3 amu^½ Å in mass-weighted distance, and give 1.45 eV to phonons, so the emission peaks at 1.04 eV. Of that relaxation, 0.36 eV is the correction for the cell's size, mostly for the ions' polarisation beyond it. The motion and its forces are only those within the cell. By the forces that set off that motion, the phonons' mean energy is 55 meV, and so the Huang–Rhys factor is 26. That makes the band 0.67 eV wide at half its height in the cold, and 0.75 eV at 300 K. The two states' parabolas cross 0.19 eV up, which is the classical barrier to capture without light. Any error in HSE06's gap passes into these energies. Stiff modes rule the phonons' mean energy, so the Huang–Rhys factor is a lower bound. The electron is taken from its band's edge, though by this method it first traps itself in this crystal, by 0.63 eV, which would lower the zero-phonon line by as much. In our tests in GaN, this method's emission peaks were 0.15 to 0.9 eV too low.", "The closed shell at a charge of +1 came out unstable beside a stable open one, from whose structure it wasn't started. So a lower form or spin of it may have been missed, and its energy and levels aren't settled. By this method a hole also traps itself in the perfect crystal, by 1.05 eV, so no more than the rest of its depth binds it to the defect.", "These numbers aren't settled, and are only for information. The charges that came out stable are +2, 0 and −1. With the Fermi level at the valence-band top, the formation energy came out at 2.86 eV at a charge of +1. Counted from the valence-band top, the runs put the level (+2/0) at 0.11 eV.", "O₂ is taken as no richer than at 1000 K and 1 bar, and all else is at 0 K. With the Fermi level less than 0.11 eV below the conduction-band bottom its energy is below zero, so it would form until it had pushed the Fermi level back.", "Its structure at a charge of +1 isn't described here, and may differ by bonds that are broken or made. Only the nearest neighbours are listed, so longer bonds may be left out. HSE06 often makes so wide a gap too narrow, by a few tenths of an eV or, in the widest, by over 2 eV, so levels may lie further from one edge or both than is given, and one just inside the true gap may be missed. The edges' error also passes into the formation energies of charged states, and of those with a shallow or localised carrier."]}, "run_times": {"this_property": ["Our DFT code, r²SCAN single point (24 atoms, 24 k-points): 13 s on 4 vCPUs (Intel Xeon 6975P-C).", "Our DFT code, HSE06 single point with band energies (24 atoms, 18 k-points, bands at 1 k-point): 83 s on 16 vCPUs (AMD EPYC).", "Our DFT code, r²SCAN single point with band energies (24 atoms, 64 k-points, bands at 4 k-points): 21 s on 4 vCPUs (AMD EPYC).", "Our DFT code, r²SCAN DFPT Γ-point phonons, permittivity and Born charges with their ground state (24 atoms, 24 k-points, further k-points of its own for the field's response): 5.6 min on 4 vCPUs (Intel Xeon Platinum 8259CL).", "pydefect, finite-size charge corrections, 29 runs: 2 to 4 s each on 4 vCPUs (AMD EPYC), summing to 74 s.", "Its runs, timed or not, include those on the perfect crystal, and any on an element, but not those behind its hull of competing phases."]}}